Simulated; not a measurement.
{"formula": "Sr2IrCu3Ge4", "space_group": "P-4m2", "property": "Bader charges", "method": {"name": "r²SCAN, with Bader's analysis of the density", "program": "our DFT code", "known_error": "In our tests on over 100 crystals, our DFT code's and VASP's mean charges of an element differed by 0.01 e in the median, and by about 0.3 e at most, in perchlorates, where our DFT code's match a calculation with all the electrons."}, "notes": ["Sites are numbered by element in the order of the structure's list, and are given only where an element's atoms differ by 0.05 e or more.", "A Bader charge is not an oxidation state: in a salt it's usually smaller, and in an alloy it also counts how the atoms share the space.", "Our own script averages the atoms' charges, and gives any maximum of the density on a bond between two like atoms of a non-metal or metalloid to those atoms.", "Electrons between the atoms, as in an electride, count as an atom's unless the density has a maximum there.", "The values leave out spin–orbit coupling."], "structure": {"cell": {"a": 4.245, "c": 10.289}, "sites": [["Sr", "2g", 0, 0.5, 0.2526], ["Ir", "1a", 0, 0, 0], ["Cu", "1b", 0.5, 0.5, 0], ["Cu", "2g", 0, 0.5, 0.6292], ["Ge", "1c", 0.5, 0.5, 0.5], ["Ge", "1d", 0, 0, 0.5], ["Ge", "2g", 0, 0.5, 0.8747]], "relaxed_in": "r²SCAN", "starting_structure": "a calculated one from the Alexandria database"}, "values": {"mean_charges_e": {"Sr": 1.38, "Ir": -1.02, "Cu": -0.21, "Ge": -0.28}, "charges_of_unlike_sites_e": {"Cu1": -0.02, "Cu2": -0.31, "Ge1": -0.35, "Ge2": -0.35, "Ge3": -0.21}, "mean_basin_volumes_Å3": {"Sr": 17.6, "Ir": 23.6, "Cu": 15.7, "Ge": 19.9}}, "ground_state": {"method": "r²SCAN", "program": "our DFT code", "energy_above_hull_meV_per_atom": 67, "magnetic_order": "none"}, "run_times": {"this_property": ["Our DFT code, r²SCAN single point with Bader charges (10 atoms, 486 k-points): 60 s on 4 vCPUs (AMD EPYC)."]}}